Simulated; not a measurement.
{"formula": "PbGe4O9", "space_group": "P321", "property": "Bader charges", "method": {"name": "r²SCAN, with Bader's analysis of the density", "program": "our DFT code", "known_error": "In our tests on over 100 crystals, our DFT code's and VASP's mean charges of an element differed by 0.01 e in the median, and by about 0.3 e at most, in perchlorates, where our DFT code's match a calculation with all the electrons."}, "notes": ["Sites are numbered by element in the order of the structure's list, and are given only where an element's atoms differ by 0.05 e or more.", "A Bader charge is not an oxidation state: in a salt it's usually smaller, and in an alloy it also counts how the atoms share the space.", "Our own script averages the atoms' charges, and gives any maximum of the density on a bond between two like atoms of a non-metal or metalloid to those atoms.", "The values leave out spin–orbit coupling.", "The remaining notes are on the crystal's structure and ground state.", "The gap in r²SCAN is typically 20 to 30% too narrow, by our tests.", "With spin–orbit coupling a gap in r²SCAN is usually too narrow, so it needn't be nearer the real one than the gap without."], "caution": "The crystal's structure or ground state is in some doubt; see the notes after the results.", "values": {"mean_charges_e": {"Pb": 1.58, "Ge": 2.51, "O": -1.29}, "charges_of_unlike_sites_e": {"Ge1": 2.56, "Ge2": 2.61, "Ge3": 2.48, "Ge4": 2.48}, "mean_basin_volumes_Å3": {"Pb": 23.2, "Ge": 7.0, "O": 14.2}}, "structure": {"cell": {"a": 11.427, "c": 4.765}, "sites": [["Pb", "3e", 0.3263, 0, 0], ["Ge", "1a", 0, 0, 0], ["Ge", "2d", "1/3", "2/3", 0.1113], ["Ge", "3f", 0.8196, 0, 0.5], ["Ge", "6g", 0.1493, 0.6587, 0.6021], ["O", "3f", 0.5124, 0, 0.5], ["O", "6g", 0.0608, 0.1537, 0.2374], ["O", "6g", 0.1084, 0.7837, 0.7065], ["O", "6g", 0.1803, 0.5793, 0.882], ["O", "6g", 0.2501, 0.5115, 0.333]], "relaxed_in": "r²SCAN", "starting_structure": "a measured one from the Crystallography Open Database"}, "ground_state": {"method": "r²SCAN", "program": "our DFT code", "energy_above_hull_meV_per_atom": 23, "magnetic_order": "none"}, "notes_on_the_results": {"notes": ["The remaining notes are on the crystal's structure and ground state.", "The ground state's band edges weren't searched for again with spin–orbit coupling, so its gap with that may be too wide."]}, "run_times": {"this_property": ["Our DFT code, r²SCAN single point with Bader charges (42 atoms, 96 k-points): 36 s on 16 vCPUs (AMD EPYC)."]}}